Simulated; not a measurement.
{"series": "Responses to fields and strains: Hf0.5Zr0.5O2 with 4 X on cation sites, in a cell of 32 formula units, as a (111) film at +2% strain", "what_changes": "the element X", "about": "These values are gathered from the members' own records, and the series may have further members that aren't given here. A pair of members is compared in the methods that have both. The methods disagree on it if two put it in opposite orders, each by more than any stated margin, and it's otherwise too close to tell if one is within that margin. Signs are counted likewise. A percentage is null where the mean size is within the margin. Agreement between methods doesn't show that they're right.", "quantities": [{"quantity": "the polar phase's static permittivity normal to the film", "methods_and_checks": ["DFT, for one domain at 0 K, from structures that the learned potential PET-MAD proposed. Each functional has its own relaxations. Against measurements, the static permittivity of stress-free cells in r²SCAN+rVV10 had errors of −31 to +145% (8 values) in HfO2 and its alloys and −11 to +27% (6 values) in ZrO2 and its alloys."], "members": [{"member": "Ce", "r²SCAN+rVV10": 26.6, "r²SCAN": 27.7, "PBEsol": 28.1, "LDA": 26.4}, {"member": "Ti", "r²SCAN+rVV10": 36.8, "r²SCAN": 38.0, "PBEsol": 38.9, "LDA": 27.8}], "agreement": {"margin": 0.3, "all methods": {"on_each_member's_sign": {"agree": 2, "disagree": 0}, "on_each_pair's_order": {"agree": 1, "disagree": 0}}, "r²SCAN against r²SCAN+rVV10": {"on_each_member's_sign": {"agree": 2, "disagree": 0}, "on_each_pair's_order": {"agree": 1, "disagree": 0}, "mean_difference": 1.15, "mean_absolute_difference_as_percent_of_the_mean_size": 3.6, "mean_absolute_difference_in_changes_between_members_as_percent_of_their_mean_size": 1.0}, "PBEsol against r²SCAN+rVV10": {"on_each_member's_sign": {"agree": 2, "disagree": 0}, "on_each_pair's_order": {"agree": 1, "disagree": 0}, "mean_difference": 1.8, "mean_absolute_difference_as_percent_of_the_mean_size": 5.7, "mean_absolute_difference_in_changes_between_members_as_percent_of_their_mean_size": 5.9}, "LDA against r²SCAN+rVV10": {"on_each_member's_sign": {"agree": 2, "disagree": 0}, "on_each_pair's_order": {"agree": 1, "disagree": 0}, "mean_difference": -4.6, "mean_absolute_difference_as_percent_of_the_mean_size": 14.5, "mean_absolute_difference_in_changes_between_members_as_percent_of_their_mean_size": 86.3}}}, {"quantity": "the polar phase's e33, in C/m²", "methods_and_checks": ["DFT, for one domain at 0 K, from structures that the learned potential PET-MAD proposed. Each functional has its own relaxations. Signs are for an axis along the polarisation, as counted from the fluorite structure. This quantity wasn't checked against measurements in HfO2 or ZrO2."], "members": [{"member": "Ce", "r²SCAN+rVV10": -1.53, "r²SCAN": -1.54, "PBEsol": -1.4, "LDA": -1.4}, {"member": "Ti", "r²SCAN+rVV10": -3.68, "r²SCAN": -3.56, "PBEsol": -3.7, "LDA": -2.42}], "agreement": {"margin": 0.015, "all methods": {"on_each_member's_sign": {"agree": 2, "disagree": 0}, "on_each_pair's_order": {"agree": 1, "disagree": 0}}, "r²SCAN against r²SCAN+rVV10": {"on_each_member's_sign": {"agree": 2, "disagree": 0}, "on_each_pair's_order": {"agree": 1, "disagree": 0}, "mean_difference": 0.055, "mean_absolute_difference_as_percent_of_the_mean_size": 2.5, "mean_absolute_difference_in_changes_between_members_as_percent_of_their_mean_size": 6.0}, "PBEsol against r²SCAN+rVV10": {"on_each_member's_sign": {"agree": 2, "disagree": 0}, "on_each_pair's_order": {"agree": 1, "disagree": 0}, "mean_difference": 0.055, "mean_absolute_difference_as_percent_of_the_mean_size": 2.9, "mean_absolute_difference_in_changes_between_members_as_percent_of_their_mean_size": 7.0}, "LDA against r²SCAN+rVV10": {"on_each_member's_sign": {"agree": 2, "disagree": 0}, "on_each_pair's_order": {"agree": 1, "disagree": 0}, "mean_difference": 0.695, "mean_absolute_difference_as_percent_of_the_mean_size": 26.7, "mean_absolute_difference_in_changes_between_members_as_percent_of_their_mean_size": 52.6}}}, {"quantity": "the polar phase's d33 with its plane clamped, in pm/V", "methods_and_checks": ["DFT, for one domain at 0 K, from structures that the learned potential PET-MAD proposed. Each functional has its own relaxations. Signs are for an axis along the polarisation, as counted from the fluorite structure. This quantity wasn't checked against measurements in HfO2 or ZrO2."], "members": [{"member": "Ce", "r²SCAN+rVV10": -1.43, "r²SCAN": -1.86, "PBEsol": -0.99, "LDA": -0.42}, {"member": "Ti", "r²SCAN+rVV10": -4.52, "r²SCAN": -4.56, "PBEsol": -4.49, "LDA": -1.77}], "agreement": {"margin": 0.05, "all methods": {"on_each_member's_sign": {"agree": 2, "disagree": 0}, "on_each_pair's_order": {"agree": 1, "disagree": 0}}, "r²SCAN against r²SCAN+rVV10": {"on_each_member's_sign": {"agree": 2, "disagree": 0}, "on_each_pair's_order": {"agree": 1, "disagree": 0}, "mean_difference": -0.235, "mean_absolute_difference_as_percent_of_the_mean_size": 7.9, "mean_absolute_difference_in_changes_between_members_as_percent_of_their_mean_size": 12.6}, "PBEsol against r²SCAN+rVV10": {"on_each_member's_sign": {"agree": 2, "disagree": 0}, "on_each_pair's_order": {"agree": 1, "disagree": 0}, "mean_difference": 0.235, "mean_absolute_difference_as_percent_of_the_mean_size": 7.9, "mean_absolute_difference_in_changes_between_members_as_percent_of_their_mean_size": 13.3}, "LDA against r²SCAN+rVV10": {"on_each_member's_sign": {"agree": 2, "disagree": 0}, "on_each_pair's_order": {"agree": 1, "disagree": 0}, "mean_difference": 1.88, "mean_absolute_difference_as_percent_of_the_mean_size": 63.2, "mean_absolute_difference_in_changes_between_members_as_percent_of_their_mean_size": 56.3}}}, {"quantity": "the tetragonal phase's static permittivity normal to the film, with its fourfold axis at about 55° to the film's normal", "methods_and_checks": ["DFT, for one domain at 0 K, from structures that the learned potential PET-MAD proposed. Each functional has its own relaxations. Against measurements, the static permittivity of stress-free cells in r²SCAN+rVV10 had errors of −31 to +145% (8 values) in HfO2 and its alloys and −11 to +27% (6 values) in ZrO2 and its alloys."], "members": [{"member": "Ce", "note": "In every method the tetragonal cell has distorted with the cell's own period, and only 25 to 39% of the Hf and Zr that could have eight bonds keep them. That can halve its permittivity.", "r²SCAN+rVV10": 29.8, "r²SCAN": 31.4, "PBEsol": 31.8, "LDA": 28.8}, {"member": "Ti", "note": "In every method the tetragonal cell has distorted with the cell's own period, and only 21 to 32% of the Hf and Zr that could have eight bonds keep them. That can halve its permittivity. The tetragonal phase's ions don't respond linearly to fields of ±1 MV/cm in r²SCAN+rVV10, so its linear values may hold only for much smaller ones.", "r²SCAN+rVV10": 37.3, "r²SCAN": 33.4, "PBEsol": 36.4, "LDA": 33.2}], "agreement": {"margin": 0.3, "all methods": {"on_each_member's_sign": {"agree": 2, "disagree": 0}, "on_each_pair's_order": {"agree": 1, "disagree": 0}}, "r²SCAN against r²SCAN+rVV10": {"on_each_member's_sign": {"agree": 2, "disagree": 0}, "on_each_pair's_order": {"agree": 1, "disagree": 0}, "mean_difference": -1.15, "mean_absolute_difference_as_percent_of_the_mean_size": 8.2, "mean_absolute_difference_in_changes_between_members_as_percent_of_their_mean_size": 73.3}, "PBEsol against r²SCAN+rVV10": {"on_each_member's_sign": {"agree": 2, "disagree": 0}, "on_each_pair's_order": {"agree": 1, "disagree": 0}, "mean_difference": 0.55, "mean_absolute_difference_as_percent_of_the_mean_size": 4.3, "mean_absolute_difference_in_changes_between_members_as_percent_of_their_mean_size": 38.7}, "LDA against r²SCAN+rVV10": {"on_each_member's_sign": {"agree": 2, "disagree": 0}, "on_each_pair's_order": {"agree": 1, "disagree": 0}, "mean_difference": -2.55, "mean_absolute_difference_as_percent_of_the_mean_size": 7.6, "mean_absolute_difference_in_changes_between_members_as_percent_of_their_mean_size": 41.3}}}, {"quantity": "the monoclinic phase's static permittivity normal to the film, with its long axis (when stress-free) at about 55° to the film's normal, its twofold axis at about 55° to the film's normal and the normal within its obtuse angle", "methods_and_checks": ["DFT, for one domain at 0 K, from structures that the learned potential PET-MAD proposed. Each functional has its own relaxations. Against measurements, the static permittivity of stress-free cells in r²SCAN+rVV10 had errors of −31 to +145% (8 values) in HfO2 and its alloys and −11 to +27% (6 values) in ZrO2 and its alloys."], "members": [{"member": "Ce", "r²SCAN+rVV10": 22.9, "r²SCAN": 23.3, "PBEsol": 23.7, "LDA": 22.5}, {"member": "Ti", "r²SCAN+rVV10": 24.5, "r²SCAN": 25.0, "PBEsol": 25.1, "LDA": 23.4}], "agreement": {"margin": 0.2, "all methods": {"on_each_member's_sign": {"agree": 2, "disagree": 0}, "on_each_pair's_order": {"agree": 1, "disagree": 0}}, "r²SCAN against r²SCAN+rVV10": {"on_each_member's_sign": {"agree": 2, "disagree": 0}, "on_each_pair's_order": {"agree": 1, "disagree": 0}, "mean_difference": 0.45, "mean_absolute_difference_as_percent_of_the_mean_size": 1.9, "mean_absolute_difference_in_changes_between_members_as_percent_of_their_mean_size": 6.2}, "PBEsol against r²SCAN+rVV10": {"on_each_member's_sign": {"agree": 2, "disagree": 0}, "on_each_pair's_order": {"agree": 1, "disagree": 0}, "mean_difference": 0.7, "mean_absolute_difference_as_percent_of_the_mean_size": 3.0, "mean_absolute_difference_in_changes_between_members_as_percent_of_their_mean_size": 12.5}, "LDA against r²SCAN+rVV10": {"on_each_member's_sign": {"agree": 2, "disagree": 0}, "on_each_pair's_order": {"agree": 1, "disagree": 0}, "mean_difference": -0.75, "mean_absolute_difference_as_percent_of_the_mean_size": 3.2, "mean_absolute_difference_in_changes_between_members_as_percent_of_their_mean_size": 43.8}}}]}